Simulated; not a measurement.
{"formula": "La4Zn3Bi8", "space_group": "I-42m", "property": "optical response and colour of a metal", "method": {"name": "r²SCAN+rVV10", "program": "dft", "known_error": "In our tests on 21 metals, its reflectance near 633 nm missed the measured one by 4 percentage points in the median, but by 19 to 28 in copper, TiN and AuAl₂, and in an earlier test by 38 in VN."}, "notes": ["The spectrum is that of independent particles, without local fields or spin–orbit coupling. The free electrons' damping isn't calculated, but taken as 0.1 eV. The transitions between bands are smeared by 0.1 eV, and their lifetimes, which would smooth peaks and dips, are left out.", "A reflectance is a flat surface's at normal incidence, and the colour is that of its mirror reflection in daylight. They and ε are means over polarisations. The film is free-standing and has that mean ε, and the sunlight is AM1.5G. The sphere is far smaller than the wavelength, and a value for a range is a mean over photon energy.", "r²SCAN+rVV10 misplaces the f levels of La, so the transitions from or to them are unreliable.", "The lowest plasmon is taken as the first energy at which ε₁ rises through zero with an ε₂ under 2, or under 5 if that zero is sharp. The strongest peak of energy loss can lie far higher. Over 8 eV ε₁ often grazes zero, so the plasmon can be many eV wide, and another zero could have counted. Its energy hasn't been tested against measurement."], "structure": {"cell": {"a": 6.5, "c": 20.651}, "sites": [["La", "8i", 0.246, 0.246, 0.1263], ["Zn", "2a", 0, 0, 0], ["Zn", "4c", 0, 0.5, 0], ["Bi", "4d", 0, 0.5, 0.25], ["Bi", "4e", 0, 0, 0.251], ["Bi", "8i", 0.2462, 0.2462, 0.4212]], "relaxed_in": "r²SCAN+rVV10", "starting_structure": "a calculated one, made by putting other elements into a structure from the Materials Project or the Crystallography Open Database and relaxing it with the learned potential PET-OMat"}, "values": {"unscreened_plasma_energy_of_free_electrons_eV": 4.42, "least_unscreened_plasma_energy_over_polarisations_eV": 1.18, "polarisation_of_plasmon_and_onset": "across c", "lowest_plasmon_eV": 12.36, "interband_onset_eV": null, "reflectance_percent": {"450 nm": 52, "550 nm": 51, "633 nm": 52, "650 nm": 52}, "permittivity_at_633_nm": {"ε1": 7.6, "ε2": 22}, "interband_ε2": {"0.5 eV": 14, "0.75 eV": 11, "1 eV": 15, "1.25 eV": 16, "1.5 eV": 16, "2 eV": 22, "3 eV": 21, "5 eV": 6.6}, "colour_CIELAB": {"L*": 77, "a*": 2, "b*": -1, "C*": 2}, "sunlight_absorbed_by_an_opaque_piece_percent": 46, "daylight_through_a_10_nm_film_percent": 21, "width_of_hyperbolic_range_eV": 0.51, "absorption_of_a_small_sphere_in_water_um2_per_um3": {"400 to 700 nm": 11, "700 to 1350 nm": 5.6}, "mean_interband_ε2_from_800_to_2500_nm": 14}, "ground_state": {"method": "r²SCAN+rVV10", "program": "dft", "energy_above_hull_meV_per_atom": 21, "magnetic_order": "none"}, "notes_on_the_results": {"notes": ["The free electrons' plasma energy is 4.42 eV (5.3 across c and 1.2 along c). The plasmon is given for light polarised across c, where the crystal conducts best. That polarisation's ε₁ first rises through zero at 1.38 eV, but with an ε₂ of 15 that is too damped to count as a plasmon. The lowest zero that is sharp, or has little loss, is the plasmon at 12.36 eV.", "Up to 8 eV, the mean ε₂ of the transitions between bands has a local peak of 22 at 1.9 eV. For light polarised across c, the ε₂ of the transitions between bands is already over 1 at 0.3 eV, the lowest energy that is looked at, so no onset is given. A clear window, in which it stays under 1 just above the plasmon, is looked for only where the plasmon lies under 5 eV.", "At 633 nm, depending on the polarisation, it reflects 51% across c and 54% along c, a contrast of 3 points.", "Between 0.5 and 5 eV, a small sphere of it in water absorbs with its most prominent peak at 1.44 eV, where its cross-section for each volume is 6.9 μm² per μm³ and ε is 1.8 + 15i for the polarisation that absorbs most. By 5 eV that cross-section has risen further, to 78. The sphere's plasmon needs ε₁ near −3.5 and a small ε₂.", "From 0.35 eV to 0.86 eV the crystal is hyperbolic: ε₁ is negative for one polarisation and positive for another, and in both larger in size than ε₂. The loss matters least at 0.59 eV, where ε is −65 + 28i across c and 21 + 9.3i along c. Its lower end is set by the positive ε₁, and just beyond it ε is 13 + 14i along c. Its upper end is set by the negative ε₁, and just beyond it ε is −18 + 18i across c."]}, "run_times": {"this_property": ["r²SCAN+rVV10 single point with independent-particle optics (15 atoms, 147 k-points, 269 bands, k·p interpolation between the k-points): 7.6 min on 4 vCPUs (Intel Xeon)."]}}